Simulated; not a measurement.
{"formula": "CaMg4Sn5", "space_group": "P4/mmm", "property": "optical response and colour of a metal", "method": {"name": "r²SCAN", "program": "dft", "known_error": "In our tests on 21 metals, its reflectance near 633 nm missed the measured one by 4 percentage points in the median, but by 19 to 28 in copper, TiN and AuAl₂, and in an earlier test by 38 in VN."}, "notes": ["The spectrum is that of independent particles, without local fields or spin–orbit coupling. The free electrons' damping isn't calculated, but taken as 0.1 eV. The transitions between bands are smeared by 0.1 eV, and their lifetimes, which would smooth peaks and dips, are left out.", "A reflectance is a flat surface's at normal incidence, and the colour is that of its mirror reflection in daylight. They and ε are means over polarisations. The film is free-standing and has that mean ε, and the sunlight is AM1.5G. The sphere is far smaller than the wavelength, and a value for a range is a mean over photon energy. The dip is the lowest clear local minimum from 390 to 750 nm, and its place is only rough.", "The lowest plasmon is taken as the first energy at which ε₁ rises through zero with an ε₂ under 2, or under 5 if that zero is sharp. The strongest peak of energy loss can lie far higher. Over 8 eV ε₁ often grazes zero, so the plasmon can be many eV wide, and another zero could have counted. Its energy hasn't been tested against measurement.", "The remaining notes are on the crystal's structure and ground state.", "r²SCAN puts grey tin, the reference for Sn, about 0.1 eV per atom too far below white tin, the metal (against the real difference in Mehl et al., arXiv:2010.07168). So a metal's formation energy can be about 0.1 eV too high for each Sn atom, as our fit to measured intermetallics also finds, with a wide scatter. That changes its energy above the hull only where elemental Sn is a competing phase."], "structure": {"cell": {"a": 3.81, "c": 17.014}, "sites": [["Ca", "1a", 0, 0, 0], ["Mg", "2g", 0, 0, 0.2117], ["Mg", "2g", 0, 0, 0.4027], ["Sn", "1d", 0.5, 0.5, 0.5], ["Sn", "2h", 0.5, 0.5, 0.1197], ["Sn", "2h", 0.5, 0.5, 0.3068]], "relaxed_in": "r²SCAN", "starting_structure": "a calculated one from the Alexandria database"}, "values": {"unscreened_plasma_energy_of_free_electrons_eV": 7.98, "least_unscreened_plasma_energy_over_polarisations_eV": 5.74, "polarisation_of_plasmon_and_onset": "across c", "lowest_plasmon_eV": 12.92, "interband_onset_eV": null, "reflectance_percent": {"450 nm": 59, "550 nm": 69, "633 nm": 87, "650 nm": 88}, "permittivity_at_633_nm": {"ε1": -17, "ε2": 5.8}, "dip_in_reflectance": {"wavelength_nm": 500, "reflectance_percent": 48}, "interband_ε2": {"0.5 eV": 120, "0.75 eV": 52, "1 eV": 20, "1.25 eV": 11, "1.5 eV": 7.1, "2 eV": 5.0, "3 eV": 16, "5 eV": 3.3}, "plasmonic_quality_−ε1/ε2_at_633_nm": 2.9, "colour_CIELAB": {"L*": 87, "a*": 13, "b*": 11, "C*": 17}, "sunlight_absorbed_by_an_opaque_piece_percent": 18, "daylight_through_a_10_nm_film_percent": 42, "width_of_hyperbolic_range_eV": 0.0, "absorption_of_a_small_sphere_in_water_um2_per_um3": {"400 to 700 nm": 18, "700 to 1350 nm": 0.95}, "mean_interband_ε2_from_800_to_2500_nm": 35}, "ground_state": {"method": "r²SCAN", "program": "dft", "energy_above_hull_meV_per_atom": 156, "magnetic_order": "none"}, "notes_on_the_results": {"notes": ["The free electrons' plasma energy is 7.98 eV (8.9 across c and 5.7 along c). The plasmon is given for light polarised across c, where the crystal conducts best. With the transitions between bands, the lowest plasmon lies at 12.92 eV, where that polarisation's ε₁ rises through zero and ε₂, with the free electrons' part, is 0.14.", "Up to 8 eV, the mean ε₂ of the transitions between bands has a local peak of 16 at 3.1 eV. For light polarised across c, the ε₂ of the transitions between bands is already over 1 at 0.3 eV, the lowest energy that is looked at, so no onset is given. A clear window, in which it stays under 1 just above the plasmon, is looked for only where the plasmon lies under 5 eV.", "At 633 nm, depending on the polarisation, it reflects 89% across c and 81% along c, a contrast of 9 points by the unrounded values.", "Between 0.5 and 5 eV, a small sphere of it in water absorbs with its most prominent peak at 2.37 eV, where its cross-section for each volume is 32 μm² per μm³ and ε is −5.2 + 6.9i for the polarisation that absorbs most. By 5 eV that cross-section has risen further, to 98. The sphere's plasmon needs ε₁ near −3.5 and a small ε₂.", "From 2.66 eV to 2.99 eV, ε₁ is negative for one polarisation and positive for another. But to count as hyperbolic it has to be larger in size than ε₂ in both, and no such range is 0.05 eV wide. Within that stretch it comes nearest at 2.88 eV, where ε is −9.3 + 11i across c and 3.9 + 19i along c."]}, "run_times": {"this_property": ["r²SCAN single point with independent-particle optics (10 atoms, 256 k-points, 128-point k-mesh for the optics, 139 bands, k·p interpolation between the k-points): 2.1 min on 4 vCPUs (Intel Xeon)."]}}